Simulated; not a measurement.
{"formula": "Hf2CuSi4", "space_group": "Cmcm", "property": "Seebeck coefficient against doping and temperature", "of": {"carriers": "holes"}, "method": {"name": "Boltzmann equation at a constant relaxation time, on r²SCAN's bands with spin–orbit coupling", "program": "The DFT code and BoltzTraP2 26.3.1", "known_error": "In our tests on six undoped semimetals at 300 K, it had the wrong sign in four, and missed the measured coefficients by 9 to 177 μV/K. In later tests with the DFT code on ScAs and WSi₂, whose bands overlap by over 1 eV, it had the right signs, and missed their small coefficients by up to 7 μV/K. Our only test on a doped crystal whose bands overlap by over 0.1 eV in r²SCAN was Cu₃SbSe₄, which is really a semiconductor, and there it missed measured coefficients by up to 340 μV/K."}, "notes": ["Each mass is that of one parabolic band with as many holes and the same conductivity or Seebeck coefficient. Those are of the holes alone, and count the undoped crystal's own among them. The Seebeck mass is null where no such band was found.", "The values without an axis are for grains of all orientations side by side.", "While one sign of carrier conducts, the coefficient depends on how the relaxation time changes with energy, and not on its length. The second set of values has scattering in proportion to the density of states, which in doped crystals missed measurements by more, nearly always falling short, and sometimes had the wrong sign. Among undoped semimetals it had the measured sign in CoSi, NbP, NbAs, TaAs and ScAs, but on r²SCAN's bands not in Fe₂VAl.", "Doping only moves the Fermi level in the static crystal's bands, which is crude at 10²¹ per cm³. Phonon drag and polarons are left out, and whether the crystal can be so doped or so heated isn't calculated."], "caution": "Some of these results are doubtful; see the notes after them.", "values": {"seebeck_coefficient_microvolt_per_K": null}, "structure": {"cell": {"a": 3.662, "b": 32.474, "c": 3.654}, "sites": [["Hf", "4c", 0, 0.0468, 0.25], ["Hf", "4c", 0, 0.3236, 0.25], ["Cu", "4c", 0, 0.75, 0.25], ["Si", "4c", 0, 0.203, 0.25], ["Si", "4c", 0, 0.4759, 0.25], ["Si", "4c", 0, 0.6122, 0.25], ["Si", "4c", 0, 0.8876, 0.25]], "relaxed_in": "r²SCAN", "starting_structure": "a calculated one from the Materials Project"}, "ground_state": {"method": "r²SCAN", "program": "dft", "energy_above_hull_meV_per_atom": 3, "magnetic_order": "none"}, "notes_on_the_results": {"notes": ["The interpolation misses further points by about 14 meV and puts a band edge 42 meV beyond every calculated level, which is more than our check allows. So the figures are only a guide, and aren't counted as this crystal's values.", "The undoped crystal's own electrons and holes change the coefficient by 10 μV/K or more up to 10²¹ per cm³ at 300 K, up to 10²¹ at 600 K and up to 10²¹ at 900 K, and the second set's often at heavier doping and lower temperature too. Those values, of which some even have their sign reversed, hang on the overlap, and on giving electrons and holes the same relaxation time.", "The bands have an overlap of 2.84 eV, against an overlap of 2.85 eV without spin–orbit coupling. A narrow gap or an overlap can change much with the method, and these results with it.", "Within 0.3 eV of their top, the valence bands have maxima at a point near k = (0.06, 1, 0) (2 valleys) and at a point near k = (0, 0, 0.06) (2 valleys, 0.28 eV lower). Here k is in the reciprocal axes of the conventional cell. Valleys with a barrier of under 15 meV between them count as one.", "BoltzTraP2 interpolated the bands from 761 k-points that symmetry leaves distinct, and misses further points in and around the overlap by about 14 meV.", "If the real crystal has a gap, even HSE06 may leave it too narrow or closed, since the structure was relaxed without one, which can move the bonds that set it.", "The undoped values hang on the overlap, and the coefficient above all on the assumption that electrons and holes have the same relaxation time. At 300, 600 and 900 K the two sets disagree even in its sign, so the bands alone don't settle it.", "The highest power factor is sought among the dopings of 10¹⁷ to 10²¹ per cm³ that give the coefficient the carriers' own sign, and leave the Fermi level within 0.5 eV of the overlap. At 300, 600 and 900 K it is still rising at one of those limits. At 300, 600 and 900 K its coefficient is under 100 μV/K in size, so the carriers' own conduction of heat would leave a poor thermoelectric."]}, "run_times": {"this_property": ["r²SCAN+SOC single point with band energies, 7 runs (14 atoms, 252 k-points): from 45 s (bands at 45 k-points) to 87 s (bands at 121 k-points) on 16 vCPUs (AMD EPYC), summing to 7.9 min.", "BoltzTraP2, band interpolation and Boltzmann transport (14 atoms, 24 bands, 761 irreducible k-points): 42 s on 4 vCPUs (AMD EPYC).", "BoltzTraP2, band interpolation and search for valleys (14 atoms, 24 bands, 761 irreducible k-points): 26 s on 4 vCPUs (AMD EPYC).", "Together these used 2.2 vCPU-hours."]}}